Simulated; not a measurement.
{"formula": "NaNO2", "space_group": "Imm2", "property": "the optical frequencies, with the atoms that move in each", "method": {"name": "lattice dynamics at Γ, starting from the crystal as relaxed in revTPSS", "program": "VASP 6.6.1", "run_in": "revTPSS", "as_run": ["VASP calculated the vibrations at Γ from displacements in revTPSS, for the relaxed crystal."], "in_general": "The harmonic frequencies at the zone centre of the primitive cell are calculated in the ground state's own method and magnetic order, for a metal or an insulator. They leave out the longitudinal shift, anharmonicity and the rest of the zone, so they can't show that a crystal is stable. Against 15 or more crystals' measurements, r²SCAN's and HSE06's highest frequency was typically 2 or 3% off, more if soft. Our DFT code gives the force constants, or VASP the forces on displaced atoms, from which our own scripts take them. The scripts impose the crystal's symmetry and the acoustic sum rule, and find the modes."}, "notes": ["VASP calculated the vibrations at Γ from displacements in revTPSS, for the relaxed crystal."], "structure": {"cell": {"a": 3.637, "b": 5.451, "c": 5.584}, "sites": [["Na", "2a", 0, 0, 0], ["N", "2a", 0, 0, 0.4636], ["O", "4d", 0, 0.1951, 0.5866]], "relaxed_in": "revTPSS", "starting_structure": "a measured one from the Crystallography Open Database"}, "values": {"lowest_optical_vibration_at_Γ_in_cm⁻¹": 118, "highest_vibration_at_Γ_without_the_longitudinal_shift_in_cm⁻¹": 1320}, "notes_on_the_results": {"notes": ["Optical vibrations at Γ in cm⁻¹, each with the element that has the largest share of its kinetic energy: 118 (100% O), 136 (64% Na), 153 (50% O), 181 (67% O), 198 (67% Na), 252 (58% N), 810 (82% O), 1202 (64% N), 1320 (53% N). In a polar crystal these are the transverse frequencies.", "Each element's frequency in cm⁻¹, if one of its atoms moved in every primitive cell, all in step, with the other atoms held, as a root mean square over sites and directions: Na 141, N 818 and O 573. That leaves out the forces between an atom and its own copies, the nearest 3.6 Å away, so an atom that moved alone could be far faster. The root mean square of all the frequencies at Γ, with the three acoustic ones as zero, is 580 cm⁻¹."]}, "run_times": {"this_calculation": ["VASP, revTPSS forces in one displaced cell for Γ phonons, 10 runs (4 atoms, 256 k-points): 29 to 66 s each on 16 vCPUs (AMD EPYC), summing to 7.4 min."]}}